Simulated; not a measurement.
{"material": "amorphous SiO₂/largely crystalline HfO₂ with an oxide layer of W, at 3.6×10¹⁴ cations/cm²", "family": "thinner and thicker dipole layers between amorphous silica and largely crystalline hafnia", "design": {"dopant": "W", "codopant": null, "share": 50, "cations": 4}, "added_cations_1e14_per_cm2": {"W": 3.63}, "method": "Learned potentials made this structure. NEP89 quenched the two films, and PET-MAD relaxed them, and then, with every mass set to 25 u, melted the middle of the stack at 5000 K, held it at 3200 K for 4.5 ps, cooled it to 1400 K in 9 ps and then to 100 K, and relaxed it. r²SCAN at 500 eV (PAW, Γ point, dipole correction) then relaxed it for up to 12 steps, towards 0.12 eV/Å. Atoms tagged 0 stayed where the potentials put them, and those tagged 2 moved as one body. The undoped stacks' and crystalline oxides' values were calculated beforehand in the DFT code, with the same PAW files. A threshold shift is the vacuum step of a blank, which is the same stack with a layer of HfO₂, less this stack's. The blank's layer has as many cations as this one. What HSE06 adds to the blank is taken from a blank with eight. No cell was tested for whether bonds still join the silica to the hafnia.", "check_against_measurements": "At this dose the method failed its check. With La, Al and Y, mean shifts from the blank were 0.165 V off, where predicting no shift gives 0.166, though the three came out in the measured order. From the stack with no layer, which wasn't the check's zero, they were 0.05 V off. The measured values were interpolated or scaled from other doses, and the other elements and quantities are unchecked at this one. No measured shift was compared for W.", "limits": "There is no silicon channel, gate metal or fixed charge, and the layer was put at the interface by hand. The potentials have no explicit long-range electrostatics. PET-MAD's energies favour large dipoles more than r²SCAN's do, so it probably exaggerates differences between layers. The slab's free faces can set its gap. The melt's height is fixed by an assumed volume for each oxide, which the added thickness mostly repeats.", "note": "This is one small glass. Its step scatters from glass to glass by 0.6 to 1.2 V, depending on the layer, so only the mean of many is a prediction. A state's shares are as the DFT code divides it among the atoms, and another division would give other shares.", "zero_of_the_shifts": "The blank only adds HfO₂ to HfO₂, which should shift nothing, yet its vacuum step lies 0.21 ± 0.05 V from that of the stack with no layer, for an unknown cause. So the zero of these shifts is unsure by about that much, and those from the blank were mostly more negative than the measured ones. This layer's mean shift is negative from the blank and positive from the stack with no layer, so the calculation doesn't show which way it moves a threshold.", "threshold_shift_of_all_cells_V": {"mean": -0.189, "standard_error": 0.075, "cells": 126, "mean_from_the_stack_with_no_layer": 0.023}, "r2SCAN": {"vacuum_step_hafnia_less_silica_eV": -0.919, "slab_gap_eV": 2.623, "highest_filled_state_shares": {"Si": 0.0, "O": 0.94, "Hf": 0.06, "W": 0.0}, "lowest_empty_state_shares": {"Si": 0.01, "O": 0.4, "Hf": 0.05, "W": 0.54}, "threshold_shift_V": -1.25, "largest_force_left_eV_per_angstrom": 0.115, "dopants": {"W": {"effective_coordination_number": 4.51, "oxygen_bond_angstrom": 1.826, "share_of_its_oxygens_on_Si": 0.28, "share_of_its_oxygens_on_Hf": 0.61}}, "Si_O_Si_bridges": 40, "oxygens_on_one_Si": 16, "O_O_bonds": 0}, "structure_from_the_learned_potentials": {"cell_angstrom": [10.5, 10.5, 29.0], "elements": "Si Si O O Si O Si O Si Si O O O O O O Si O O Si O O Si O O O O O Si O O O O Si O O Si Si O O Si O Si Si O O Si Si O O O O O O Si O O O O O O O Si O O Si O Si Si O O Si O O O O O O Hf O Hf O O O Hf O O O O O O O Hf O O Hf O O O Hf O Hf Hf Hf Hf O Hf O Hf Hf O Hf O O O O O Hf O O Hf Hf O O Hf Hf O O O O O O O O O Hf Hf O O O Hf O Hf Hf O O O W O O W W O O O W O O O O", "tags": "0101000011100001110111100100111111100110000111000101011000111001111011102221111221112111112212221111212212212112212121122121211112111222112111121111111111111111", "positions_angstrom": [[4.026, 0.804, 6.177], [7.526, 2.822, 12.174], [7.85, 9.579, 5.331], [7.577, 6.554, 10.129], [6.425, 9.243, 6.088], [7.815, 1.216, 8.544], [9.622, 6.257, 6.006], [5.628, 2.714, 8.824], [4.376, 9.28, 14.813], [2.414, 2.525, 10.982], [10.22, 5.414, 12.503], [0.784, 2.546, 5.486], [5.471, 4.987, 5.537], [0.204, 5.222, 5.305], [9.85, 6.064, 7.624], [5.52, 7.83, 9.211], [6.462, 1.495, 9.515], [2.034, 9.472, 9.028], [6.724, 6.075, 7.598], [6.306, 6.415, 9.113], [10.285, 4.674, 9.826], [3.555, 3.441, 10.264], [10.295, 4.256, 11.396], [9.876, 7.841, 5.659], [8.093, 5.905, 5.496], [7.4, 6.156, 12.773], [2.8, 4.302, 5.425], [1.184, 4.244, 7.498], [7.515, 7.251, 11.594], [4.036, 8.772, 11.021], [1.472, 6.589, 8.937], [1.966, 1.578, 9.723], [6.459, 3.778, 12.866], [4.62, 3.945, 9.149], [5.458, 5.187, 9.74], [3.598, 0.368, 7.71], [8.024, 10.09, 8.454], [6.51, 7.775, 16.01], [6.472, 8.489, 11.554], [4.524, 2.376, 6.021], [1.084, 0.961, 5.789], [5.212, 10.276, 5.704], [9.383, 9.387, 5.9], [9.43, 9.04, 10.826], [8.953, 7.956, 11.918], [2.839, 1.648, 12.273], [1.238, 4.073, 5.886], [2.177, 0.593, 8.499], [4.113, 4.438, 7.678], [5.669, 0.06, 9.841], [6.049, 7.687, 5.69], [3.754, 9.813, 13.441], [2.629, 0.649, 5.308], [8.176, 9.617, 9.979], [5.476, 9.004, 10.352], [6.734, 9.429, 7.69], [9.28, 9.691, 7.506], [1.032, 0.646, 7.377], [6.868, 1.993, 10.981], [1.139, 3.364, 11.52], [3.322, 5.959, 11.2], [10.432, 10.447, 5.207], [4.257, 4.004, 6.12], [8.024, 1.619, 13.245], [3.998, 0.139, 15.704], [1.377, 8.102, 9.63], [10.288, 8.427, 9.658], [0.467, 5.274, 8.518], [4.364, 0.264, 17.339], [5.923, 8.888, 14.952], [2.458, 3.218, 19.422], [6.55, 6.152, 6.003], [5.524, 9.888, 22.981], [7.989, 8.469, 21.638], [2.974, 10.012, 23.094], [10.424, 3.207, 18.534], [6.78, 9.836, 19.395], [0.275, 1.433, 21.038], [6.598, 2.995, 17.03], [10.497, 10.04, 23.137], [9.825, 1.465, 22.784], [1.51, 10.195, 19.394], [0.202, 8.306, 20.988], [4.28, 9.241, 17.975], [9.592, 4.803, 22.651], [5.358, 7.069, 16.936], [5.722, 3.639, 18.651], [1.43, 8.507, 17.026], [9.466, 9.688, 18.326], [7.278, 6.664, 19.609], [3.085, 6.67, 23.022], [8.013, 4.617, 21.467], [5.784, 5.272, 14.017], [0.589, 3.128, 22.93], [8.458, 6.495, 23.112], [6.745, 10.074, 21.411], [8.267, 1.724, 16.498], [0.157, 4.815, 20.962], [8.019, 1.923, 19.177], [0.518, 8.614, 18.816], [5.553, 1.413, 21.175], [4.136, 4.526, 19.313], [4.228, 8.352, 22.532], [1.918, 3.124, 21.405], [9.066, 5.865, 14.065], [2.741, 8.379, 21.118], [1.63, 10.075, 21.488], [2.045, 7.153, 13.561], [4.28, 1.165, 22.785], [1.466, 1.62, 18.56], [0.665, 1.571, 16.786], [9.65, 8.144, 22.689], [0.398, 6.555, 22.993], [5.377, 4.976, 20.989], [2.819, 4.917, 21.177], [7.26, 8.653, 17.161], [5.806, 1.856, 23.793], [8.751, 3.686, 19.412], [8.961, 4.173, 14.916], [8.676, 3.075, 23.493], [6.954, 6.444, 21.594], [9.835, 3.078, 16.483], [8.064, 0.985, 22.063], [2.164, 6.267, 16.14], [4.348, 5.052, 22.686], [6.002, 7.935, 18.868], [10.238, 7.197, 15.055], [3.49, 4.423, 17.266], [8.256, 4.164, 17.577], [3.505, 3.129, 22.855], [9.039, 9.852, 14.493], [5.456, 8.296, 20.868], [1.696, 6.956, 19.13], [5.577, 6.881, 22.968], [2.758, 1.261, 21.263], [1.712, 6.579, 21.424], [2.516, 0.858, 14.06], [3.286, 1.256, 17.926], [6.037, 4.408, 23.472], [3.707, 4.93, 14.282], [3.216, 7.351, 17.538], [1.372, 9.58, 14.555], [7.854, 0.186, 17.922], [6.866, 2.922, 22.553], [5.856, 0.96, 17.308], [8.941, 3.378, 11.635], [1.68, 8.024, 11.226], [9.495, 0.552, 13.385], [3.454, 8.158, 15.514], [0.427, 1.458, 13.934], [3.31, 7.394, 12.084], [1.435, 7.857, 15.116], [5.882, 4.033, 15.581], [2.984, 2.514, 15.138], [4.741, 6.971, 13.201], [2.75, 4.256, 15.647], [9.951, 10.314, 11.752], [4.298, 6.522, 19.053], [7.215, 6.568, 15.178], [0.956, 4.114, 15.627]]}, "structure_after_r2SCAN": {"cell_angstrom": [10.5, 10.5, 29.0], "elements": "Si Si O O Si O Si O Si Si O O O O O O Si O O Si O O Si O O O O O Si O O O O Si O O Si Si O O Si O Si Si O O Si Si O O O O O O Si O O O O O O O Si O O Si O Si Si O O Si O O O O O O Hf O Hf O O O Hf O O O O O O O Hf O O Hf O O O Hf O Hf Hf Hf Hf O Hf O Hf Hf O Hf O O O O O Hf O O Hf Hf O O Hf Hf O O O O O O O O O Hf Hf O O O Hf O Hf Hf O O O W O O W W O O O W O O O O", "tags": "0101000011100001110111100100111111100110000111000101011000111001111011102221111221112111112212221111212212212112212121122121211112111222112111121111111111111111", "positions_angstrom": [[4.026, 0.804, 6.177], [7.583, 2.855, 12.19], [7.85, 9.579, 5.331], [7.642, 6.596, 10.097], [6.425, 9.243, 6.088], [7.815, 1.216, 8.544], [9.622, 6.257, 6.006], [5.628, 2.714, 8.824], [4.574, 9.46, 14.75], [2.451, 2.565, 10.96], [10.33, 5.502, 12.445], [0.784, 2.546, 5.486], [5.471, 4.987, 5.537], [0.204, 5.222, 5.305], [9.85, 6.064, 7.624], [5.534, 7.833, 9.233], [6.493, 1.525, 9.523], [2.047, 9.475, 9.025], [6.724, 6.075, 7.598], [6.346, 6.43, 9.117], [10.273, 4.669, 9.811], [3.564, 3.498, 10.237], [10.342, 4.298, 11.389], [9.876, 7.841, 5.659], [8.093, 5.905, 5.496], [7.519, 6.164, 12.721], [2.8, 4.302, 5.425], [1.184, 4.244, 7.498], [7.595, 7.284, 11.567], [4.087, 8.863, 11.041], [1.479, 6.58, 8.933], [2.001, 1.583, 9.726], [6.509, 3.802, 12.882], [4.652, 3.967, 9.14], [5.532, 5.177, 9.732], [3.598, 0.368, 7.71], [8.024, 10.09, 8.454], [6.735, 7.969, 15.92], [6.532, 8.502, 11.535], [4.524, 2.376, 6.021], [1.084, 0.961, 5.789], [5.212, 10.276, 5.704], [9.383, 9.387, 5.9], [9.488, 9.1, 10.828], [9.01, 8.02, 11.931], [2.926, 1.756, 12.27], [1.238, 4.073, 5.886], [2.177, 0.593, 8.499], [4.113, 4.438, 7.678], [5.723, 0.084, 9.854], [6.049, 7.687, 5.69], [3.919, 10.014, 13.406], [2.629, 0.649, 5.308], [8.223, 9.646, 9.982], [5.524, 9.032, 10.354], [6.734, 9.429, 7.69], [9.28, 9.691, 7.506], [1.032, 0.646, 7.377], [6.939, 2.051, 10.968], [1.175, 3.397, 11.491], [3.477, 6.013, 11.147], [10.432, 10.447, 5.207], [4.257, 4.004, 6.12], [8.081, 1.65, 13.257], [4.242, 0.312, 15.666], [1.409, 8.095, 9.626], [10.327, 8.438, 9.677], [0.467, 5.274, 8.518], [4.643, 0.441, 17.284], [6.123, 9.056, 14.856], [2.741, 3.383, 19.37], [6.55, 6.152, 6.003], [5.786, 10.07, 22.917], [8.252, 8.651, 21.574], [3.236, 10.194, 23.03], [10.753, 3.378, 18.448], [7.059, 10.016, 19.334], [0.534, 1.628, 20.972], [6.886, 3.187, 17.015], [10.759, 10.221, 23.073], [10.088, 1.647, 22.72], [1.744, 10.36, 19.334], [0.462, 8.477, 20.932], [4.546, 9.42, 17.918], [9.855, 4.984, 22.587], [5.596, 7.25, 16.851], [5.972, 3.794, 18.611], [1.665, 8.659, 16.99], [9.717, 9.825, 18.241], [7.559, 6.864, 19.542], [3.347, 6.851, 22.958], [8.276, 4.799, 21.403], [5.949, 5.372, 13.988], [0.851, 3.31, 22.867], [8.721, 6.677, 23.048], [7.007, 10.255, 21.347], [8.54, 1.893, 16.449], [0.376, 4.95, 20.868], [8.351, 2.11, 19.133], [0.756, 8.768, 18.775], [5.816, 1.595, 21.111], [4.398, 4.702, 19.255], [4.491, 8.533, 22.468], [2.181, 3.306, 21.341], [9.235, 6.006, 14.035], [3.004, 8.56, 21.054], [1.892, 10.257, 21.424], [2.185, 7.248, 13.554], [4.543, 1.347, 22.721], [1.749, 1.782, 18.496], [0.959, 1.729, 16.708], [9.913, 8.326, 22.625], [0.661, 6.736, 22.929], [5.641, 5.163, 20.927], [3.081, 5.098, 21.113], [7.482, 8.855, 17.069], [6.068, 2.037, 23.729], [9.112, 3.866, 19.386], [9.138, 4.328, 14.889], [8.938, 3.256, 23.429], [7.217, 6.625, 21.53], [10.105, 3.23, 16.433], [8.326, 1.167, 21.999], [2.387, 6.43, 16.105], [4.61, 5.234, 22.622], [6.266, 8.119, 18.802], [10.429, 7.326, 15.039], [3.72, 4.61, 17.224], [8.554, 4.335, 17.565], [3.767, 3.311, 22.792], [9.213, 9.95, 14.507], [5.714, 8.478, 20.8], [1.952, 7.114, 19.095], [5.839, 7.063, 22.905], [3.021, 1.442, 21.2], [1.974, 6.761, 21.36], [2.66, 1.003, 14.072], [3.567, 1.426, 17.886], [6.299, 4.59, 23.409], [3.894, 5.051, 14.229], [3.48, 7.527, 17.478], [1.55, 9.716, 14.545], [8.124, 0.361, 17.86], [7.128, 3.104, 22.489], [6.132, 1.14, 17.251], [9.005, 3.425, 11.694], [1.754, 8.004, 11.208], [9.6, 0.64, 13.367], [3.66, 8.332, 15.452], [0.533, 1.562, 13.887], [3.414, 7.432, 12.054], [1.62, 7.99, 15.11], [6.114, 4.232, 15.597], [3.173, 2.67, 15.139], [4.866, 7.08, 13.151], [2.954, 4.414, 15.616], [10.033, 10.377, 11.733], [4.571, 6.702, 18.982], [7.436, 6.761, 15.089], [1.158, 4.308, 15.535]]}, "run_times": ["melt and quench of 2 cells with the learned potential PET-MAD, 64 runs (160 atoms): 2,167 to 4,503 s each on 4 vCPUs (AMD EPYC, Intel Xeon).", "r²SCAN relaxation, 128 runs (160 atoms): 120 to 863 s each on 16 vCPUs (AMD EPYC, Intel Xeon).", "HSE06 single point, 4 runs (160 atoms): 440 to 1,287 s each on 16 vCPUs (AMD EPYC, Intel Xeon)."]}